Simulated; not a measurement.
{"material": "amorphous Si₆₇B₂₁H₁₂ at 2.285 g/cm³", "nominal_atomic_percent": {"B": 21.0, "H": 12.0, "Si": 67.0}, "how_its_cells_were_made": "Learned potentials (NEPs) cooled 6 melts of about 109 atoms (starting temperature 2200 to 2500 K) at 5.2 to 320 K/ps, at the stated density. Of several coolings of each, the amorphous one of lowest energy was annealed by the learned potential PET-MAD. The amorphous ones were 6 from NEP89. VASP, in r²SCAN+rVV10 without spin, then relaxed each glass's atoms at 0 K. Springs hindered gas molecules from forming while it was hot. The density is an input. So fast a quench leaves far more dangling bonds than a real film has, and the composition may really crystallise or unmix.", "cell": "Number 5 of 6. One cell's values scatter about the glass's.", "atoms_in_the_cell": {"B": 23, "H": 13, "Si": 73}, "structure": {"method": "A learned potential's quench, last relaxed in r²SCAN+rVV10 by our DFT code.", "cubic_cell_side_angstrom": 11.888, "positions_angstrom": {"B": [[2.86, 4.97, 6.88], [7.63, 2.19, 0.3], [3.09, 11.66, 6.72], [9.93, 8.2, 0.6], [9.86, 8.36, 9.34], [9.23, 1.8, 0.51], [10.7, 9.63, 1.14], [1.45, 5.92, 7.55], [11.23, 5.34, 5.01], [2.08, 4.12, 4.03], [3.04, 2.01, 9.43], [6.21, 9.46, 1.4], [3.03, 5.27, 5.1], [0.29, 4.15, 4.08], [10.76, 6.65, 0.23], [11.09, 9.53, 9.36], [2.26, 6.44, 6.15], [11.6, 3.75, 5.71], [1.13, 2.91, 4.97], [6.88, 2.97, 10.73], [5.32, 9.22, 9.94], [9.5, 6.77, 1.56], [10.39, 9.02, 7.84]], "H": [[3.64, 3.04, 9.65], [11.05, 8.27, 7.15], [5.7, 3.2, 10.84], [10.21, 5.55, 4.43], [10.11, 1.89, 11.59], [11.82, 6.44, 0.8], [6.24, 6.28, 4.19], [4.06, 5.62, 4.6], [1.01, 1.76, 4.67], [11.59, 3.84, 3.08], [2.32, 0.67, 6.39], [8.94, 7.94, 1.51], [10.06, 6.74, 2.63]], "Si": [[7.18, 10.96, 2.3], [0.8, 9.08, 1.67], [3.16, 8.18, 6.01], [11.42, 5.6, 6.97], [11.65, 11.21, 0.25], [9.89, 4.87, 8.69], [9.57, 10.52, 6.72], [7.84, 6.02, 8.69], [7.47, 4.0, 3.47], [1.53, 6.94, 9.34], [10.16, 2.4, 5.91], [6.38, 9.25, 8.21], [9.52, 2.61, 8.15], [11.31, 1.11, 8.61], [3.3, 5.84, 1.24], [2.85, 1.14, 11.17], [5.65, 8.17, 2.82], [5.38, 7.95, 6.62], [4.96, 2.08, 5.2], [5.36, 2.95, 3.05], [6.96, 0.85, 10.78], [0.25, 0.89, 1.93], [1.7, 2.41, 0.92], [4.45, 10.29, 1.18], [6.25, 5.79, 7.02], [4.53, 4.58, 7.91], [1.14, 3.8, 7.24], [3.96, 0.67, 8.28], [2.69, 9.17, 0.15], [7.4, 0.75, 5.74], [6.44, 1.33, 1.66], [6.47, 8.53, 11.49], [1.18, 6.05, 4.38], [8.37, 11.08, 10.04], [4.84, 0.44, 0.16], [1.79, 10.94, 10.85], [8.46, 8.08, 7.83], [0.67, 3.75, 11.1], [5.7, 6.42, 1.3], [7.37, 5.7, 5.02], [2.01, 10.0, 6.83], [11.28, 7.46, 10.31], [9.85, 1.07, 2.33], [2.37, 5.42, 11.01], [9.54, 10.61, 2.55], [0.3, 10.45, 5.23], [4.93, 11.14, 9.93], [10.45, 4.9, 11.02], [7.9, 5.44, 1.65], [1.13, 9.6, 8.98], [3.13, 3.72, 2.34], [3.5, 8.6, 3.72], [1.16, 2.51, 9.15], [8.71, 8.87, 10.92], [6.67, 8.66, 4.86], [4.3, 11.74, 5.12], [10.02, 9.52, 4.65], [3.41, 10.9, 3.17], [8.7, 2.11, 4.16], [1.92, 7.27, 2.58], [6.44, 10.92, 4.55], [4.48, 5.66, 10.0], [8.69, 7.69, 5.43], [1.15, 10.99, 3.11], [3.69, 7.99, 10.16], [6.68, 5.97, 10.83], [11.13, 0.33, 6.4], [7.59, 11.19, 7.72], [7.35, 2.34, 8.9], [3.0, 3.3, 5.67], [8.3, 4.09, 11.71], [10.66, 11.35, 10.08], [5.43, 2.39, 7.57]]}}, "density": {"method": "It's an input.", "g_per_cm3": 2.29}, "pressure": {"method": "The static pressure at that density, in r²SCAN+rVV10 by our DFT code.", "known_error": "It was within 1.5 GPa of VASP's in 19 films. It depends on the quench, and isn't a prediction of a deposited film's stress.", "gpa": 1.0}, "thermal_conductivity": {"method": "Calculated by the harmonic theory of Allen and Feldman, in r²SCAN+rVV10 without spin, by our plane-wave PAW DFT code. That relaxed the cell's atoms again at its volume, to 0.003 eV/Å, and found its force constants by perturbation theory, at 500 eV and the k-point (¼, ¼, ¼). They were interpolated to 4×4×4 wavevectors. The long-ranged forces of the Born charges are left out in this cell, where the filled and empty levels at that k-point, which may be a defect's, lie within 0.5 eV, and the levels there are smeared by 0.05 eV. A mode's diffusivity sums its couplings to the others by the heat flux, and we gave that sum's delta function a Gaussian's standard deviation of 1.2 meV, which is four spacings of the lower half of the modes. The modes have Bose–Einstein statistics, and the structure is frozen at every temperature. Anharmonicity, the long free paths of sound waves, any electrons' heat and a film's interfaces are left out.", "known_error": "It failed its check, and can read far too low. For 17 films of silicon nitride, silicon and carbon at room temperature, it gave a median 0.7 of the measured value, and 0.4 to 1.0 for eight in ten. It told them apart no better than one constant does. Hydrogenated silicon came out at a third of the measured value, and a bulk diamond-like carbon at under a tenth. Three carbon films read 0.8 to 1.5 at room temperature, and 0.4 to 0.9 at 100 K.", "cautions": ["Some of these results are doubtful; see the notes after them."], "at_300_k_w_per_m_k": 0.653, "along_x_y_and_z_at_300_k_w_per_m_k": [0.681, 0.619, 0.661], "by_temperature_w_per_m_k": {"100 K": 0.393, "150 K": 0.516, "200 K": 0.586, "250 K": 0.627, "300 K": 0.653, "400 K": 0.682, "500 K": 0.697, "600 K": 0.705}, "notes_on_the_results": {"cautions": ["In this cell, halving or doubling the Gaussian changes the value at 100 K by 12%."]}}, "run_times": ["r²SCAN+rVV10 relaxation, perturbation theory and Allen–Feldman sums in our DFT code (109 atoms): 672 s on 16 vCPUs (AMD EPYC)."]}